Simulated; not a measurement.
{"formula": "LaMoFe11", "space_group": "Imm2", "property": "magnetic ground state among collinear orders", "method": {"name": "r²SCAN", "program": "dft", "known_error": "On metals of V to Ni other than oxides and halides in our tests, it told rightly whether a magnet has a net moment or is an antiferromagnet in 82 of 96, made strong magnets' net moments 14% too large on average, and gave moments to 13 of 22 that have no magnetic order. Its competing phases and elements may have used any of our builds. Put on one zero, their energies agreed within 0.13 meV per atom in nine of ten, but about one magnetic run in fifty ended in another state."}, "notes": ["The moments are spins alone, and a site's is that within a sphere whose radius is about 0.4 of its atom's shortest bond.", "A label such as Fe1 counts that element's sites, in the structure's order.", "Moments that are too large can reverse the polarisation's sign, as they do in iron.", "r²SCAN puts the magnetic metals Cr, Fe and Co too low in energy beside many of their compounds, so one that has been made can seem unstable, most of all where that element is among its competing phases.", "In our tests r²SCAN made most magnetic metals' net moments too large, a few by over half. A weak moment can be several times too large, and even a large one may not be real."], "caution": "Some of these results are doubtful; see the notes after them.", "values": {"magnetic_order": "ferrimagnetic", "kind_of_order_is_decided_in_this_method": true, "net_moment_μB_per_formula_unit": 26.61, "magnetisation_T": 1.72, "site_moments_μB": {"La": -0.32, "Mo": -0.85, "Fe1": 2.69, "Fe2": 2.84, "Fe3": 2.66, "Fe4": 2.85, "Fe5": 2.97, "Fe6": 2.58}, "spin_polarisation_at_fermi_level_percent": -8, "list_of_orders": [{"order": "parallel spins on Fe1, Fe2, Fe3, Fe4, Fe5 and Fe6 with Mo opposed", "energy_meV_per_magnetic_atom": 0}, {"order": "spins opposed in none of the Fe6–Fe6 pairs at 2.38 Å, none of the Fe4–Fe6 pairs at 2.46 Å, none of the Fe2–Fe6 pairs at 2.47 Å, all of the Fe3–Fe6 pairs at 2.49 Å, none of the Fe4–Fe6 pairs at 2.52 Å and none of the Fe1–Fe2 pairs at 2.61 Å", "energy_meV_per_magnetic_atom": 71}, {"order": "spins opposed in none of the Fe6–Fe6 pairs at 2.38 Å, none of the Fe4–Fe6 pairs at 2.46 Å, all of the Fe2–Fe6 pairs at 2.47 Å, none of the Fe3–Fe6 pairs at 2.49 Å, none of the Fe4–Fe6 pairs at 2.52 Å and all of the Fe1–Fe2 pairs at 2.61 Å", "energy_meV_per_magnetic_atom": 82}, {"order": "spins opposed in all of the Fe6–Fe6 pairs at 2.38 Å, half of the Fe4–Fe6 pairs at 2.46 Å, half of the Fe2–Fe6 pairs at 2.47 Å, half of the Fe3–Fe6 pairs at 2.49 Å, half of the Fe4–Fe6 pairs at 2.52 Å and all of the Fe1–Fe2 pairs at 2.61 Å", "energy_meV_per_magnetic_atom": 252}]}, "structure": {"cell": {"a": 4.797, "b": 8.664, "c": 8.682}, "sites": [["La", "2a", 0, 0, 0], ["Mo", "2a", 0, 0, 0.3699], ["Fe", "2a", 0, 0, 0.6462], ["Fe", "2b", 0, 0.5, 0.2659], ["Fe", "2b", 0, 0.5, 0.7432], ["Fe", "4d", 0, 0.2764, 0.5088], ["Fe", "4d", 0, 0.3583, 0.008], ["Fe", "8e", 0.2482, 0.2484, 0.7553]], "relaxed_in": "r²SCAN", "starting_structure": "a guess, made by putting other elements into another crystal's structure, and relaxing or resizing it with learned potentials"}, "ground_state": {"method": "r²SCAN", "program": "dft", "energy_above_hull_meV_per_atom": 111}, "notes_on_the_results": {"notes": ["By their coarse meshes of k-points, the list's energies can be several meV off.", "The polarisation is averaged over about 0.1 eV, and is negative since it favours the minority spin.", "This is the lowest state found from 50 collinear starts. The list's distances and energies, per Fe, are from rougher runs with fewer k-points, on the structure relaxed from parallel spins. With the two compared states relaxed and with the full k-points, the best other state whose large spins aren't parallel lies 68 meV per Fe higher. The list leaves out further states, from +87 up."]}}